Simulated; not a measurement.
{"formula": "CsSbO2", "space_group": "C2/c", "property": "relaxed structure and formation energy", "method": {"name": "r²SCAN", "program": "dft", "known_error": "On oxides and halides in our tests, it missed measured formation enthalpies by 0.07 eV per atom and volumes by 1% on average. Its competing phases and elements may have used any of our builds. Put on one zero, their energies agreed within 0.13 meV per atom in nine of ten, but about one magnetic run in fifty ended in another state."}, "notes": ["A learned potential took the relaxation's first steps, and DFT finished it. No distortion of lower symmetry was looked for, except any that an order of spins or orbitals brings, so the crystal may be unstable against one.", "The values with spin–orbit coupling rest on a further run, with no atom moved. All the others leave it out.", "The hull is built from a list of measured and predicted phases of these elements, in the same method. Most of those were relaxed by a learned potential and then loosely by DFT, which in a few left the potential's cell as it was.", "The formation energy is relative to bcc Cs, rhombohedral Sb and O₂ molecules.", "Our list of phases has no other structure of this formula, so none was compared.", "The gap in r²SCAN is typically 20 to 30% too narrow, by our tests."], "values": {"formation_energy_eV_per_atom": -1.635, "energy_above_hull_meV_per_atom": 0, "cohesive_energy_eV_per_atom": 3.86, "band_gap_eV": 2.76, "gap_is_direct": false, "least_direct_gap_eV": 2.78, "density_g_per_cm3": 4.94, "volume_Å3_per_atom": 24.09, "magnetic_order": "none", "formation_energy_with_spin_orbit_eV_per_atom": -1.627, "band_gap_with_spin_orbit_eV": 2.76, "least_direct_gap_with_spin_orbit_eV": 2.78, "dimensions_of_bonding": 3, "is_polar": false, "nearest_neighbours_Å": {"Sb–O": 1.97, "Cs–O": 3.0}, "neighbours": {"Cs": "6 O (2 at 3.00, 2 at 3.17 and 2 at 3.46 Å)", "Sb": "4 O (2 at 1.97 and 2 at 2.17 Å) [SbO₄, all to one side, with angles of 78, 89, 103 and 160°]", "O": "2 Sb at 1.97 and 2.17 Å (102° apart) and 3 Cs (1 at 3.00, 1 at 3.17 and 1 at 3.46 Å)"}, "shortest_distances_of_other_pairs_Å": {"Sb–Sb": 3.21, "Cs–Sb": 3.9}, "lowest_mixture_of_other_formulas": [{"formula": "Cs2Sb4O7", "space_group": "P-1", "share_of_atoms": 0.542, "formation_energy_eV_per_atom": -1.551, "structure_is_from": "OQMD"}, {"formula": "Cs4Sb2O5", "space_group": "Pnma", "share_of_atoms": 0.458, "formation_energy_eV_per_atom": -1.652, "structure_is_by_analogy": true}], "energy_above_that_mixture_meV_per_atom": -37}, "structure": {"cell": {"a": 8.119, "b": 10.004, "c": 5.583, "beta": 121.77}, "sites": [["Cs", "4e", 0, 0.1478, 0.25], ["Sb", "4e", 0, 0.5797, 0.25], ["O", "8f", 0.1706, 0.4577, 0.2012]], "relaxed_in": "r²SCAN", "before_relaxation": {"source": "a measured one from the Crystallography Open Database", "space_group": "C2/c", "cell": {"a": 8.102, "b": 9.772, "c": 5.576, "beta": 121.9}, "sites": [["Cs", "4e", 0, 0.1478, 0.25], ["Sb", "4e", 0, 0.5803, 0.25], ["O", "8f", 0.1695, 0.4563, 0.2015]]}}, "measured": ["Measured at an unlisted temperature: a = 8.102 Å, b = 9.772 Å, c = 5.576 Å and β = 121.90° (Acta Crystallographica C, 1998; COD 2007633). The relaxed volume is 2.9% larger. In the measured cell, the relaxed fractional coordinates put every atom within 0.02 Å of its measured place."], "notes_on_the_results": {"notes": ["Through its 4 O, Sb shares edges with 2 Sb. That count leaves out Cs.", "The relaxed crystal is itself among the listed phases, one from the Materials Project, and the Materials Project or the COD lists a sample in its space group.", "No moments survive from a start with parallel spins.", "The band gap is indirect, from a point near k = (0, 0.5, 0) to a point near k = (0.75, 0, −0.04). The least direct gap lies at a point near k = (0.75, 0, −0.04). Here k is in the reciprocal axes of the conventional cell."]}, "run_times": {"relaxation_and_ground_state": ["The learned potential PET-MAD, first guess at the structure, which DFT may not use (8 atoms): 11 s on 4 vCPUs (AMD EPYC).", "r²SCAN single point, 3 runs (8 atoms): from 6 s (36 k-points) to 15 s (224 k-points) on 4 vCPUs (AMD EPYC), summing to 31 s.", "r²SCAN relaxation (8 atoms, 48 k-points, 8 steps): 14 s on 4 vCPUs (AMD EPYC).", "r²SCAN single point with band energies, 2 runs (8 atoms, 48 k-points): 11 s (bands at 39 k-points) and 15 s (bands at 91 k-points) on 4 vCPUs (AMD EPYC).", "r²SCAN+SOC single point with band energies (8 atoms, 36 k-points, bands at 12 k-points): 7 s on 16 vCPUs (AMD EPYC).", "Together these used 7.3 vCPU-minutes."]}}